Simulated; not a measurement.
{"formula": "BaGeS3", "space_group": "P2_1/c", "property": "refractive index and optical absorption", "method": {"name": "r²SCAN+rVV10 by independent particles, moved to HSE06's gap, without excitons, local fields, phonons or spin–orbit coupling", "program": "dft", "known_error": "In our tests on 54 crystals with direct gaps over 1.2 eV, it missed the refractive index measured below the gap by 3% on average, while Abbe numbers were about a quarter too high, and absorption near the edge was often only half the measured."}, "notes": ["The onsets share the error of HSE06's gap. In our tests on 150 semiconductors to which it gave 1 to 4 eV, HSE06 missed the measured gap by 0.3 eV on average, and was up to about 1 eV too narrow in ionic ones.", "Coordinates of k are in the reciprocal axes of the conventional cell.", "The remaining notes are on the crystal's structure and ground state.", "The gap in r²SCAN+rVV10 is typically 20 to 30% too narrow, by our tests."], "structure": {"cell": {"a": 15.248, "b": 5.764, "c": 13.397, "beta": 115.77}, "sites": [["Ba", "4e", 0.1365, 0.241, 0.106], ["Ba", "4e", 0.363, 0.7472, 0.4696], ["Ge", "4e", 0.0751, 0.6547, 0.3064], ["Ge", "4e", 0.4253, 0.1572, 0.7328], ["S", "4e", 0.0773, 0.2413, 0.8154], ["S", "4e", 0.1026, 0.7495, 0.4746], ["S", "4e", 0.1793, 0.7389, 0.2418], ["S", "4e", 0.3219, 0.2436, 0.5651], ["S", "4e", 0.3984, 0.2503, 0.8744], ["S", "4e", 0.4222, 0.7388, 0.2378]], "relaxed_in": "r²SCAN+rVV10", "starting_structure": "a calculated one from the Materials Project"}, "values": {"refractive_index_at_long_wavelengths": 2.25, "electronic_permittivity": 5.08, "refractive_index_at_589_nm": 2.35, "refractive_index_at_589_nm_by_polarisation": {"perpendicular to the bc plane": 2.28, "along b": 2.32, "along c": 2.45}, "birefringence_at_long_wavelengths": 0.136, "birefringence_at_589_nm": 0.169, "abbe_number": 17, "onset_of_direct_absorption_at_1_per_μm_eV": 3.68, "onset_above_band_gap_eV": 0.22, "onset_of_direct_absorption_at_10_per_μm_eV": 3.98, "direct_absorption_at_589_nm_per_μm": 0, "efficiency_of_an_ideal_solar_cell_0.5_μm_thick_by_direct_absorption_percent": 0.6}, "ground_state": {"method": "r²SCAN+rVV10", "program": "dft", "energy_above_hull_meV_per_atom": 0, "magnetic_order": "none"}, "notes_on_the_results": {"notes": ["Every transition is moved up by 0.73 eV, which makes the least direct gap 3.62 eV, as in HSE06. The band gap in HSE06 is 3.46 eV, and without phonons nothing is absorbed between the two.", "The transition across r²SCAN+rVV10's least direct gap, at a point near k = (0.15, 0.39, −0.32), is weak: its Kane energy 2|p|²/m is 0.02 eV, as a mean over polarisations. The first transition at that point whose mean Kane energy is 1 eV or more lies 0.86 eV higher.", "The polarisations' onsets lie close together: their spread, from where one reaches 1 per μm to where all do, is 0.06 eV.", "Up to 11 eV, the mean ε₂, smoothed, has peaks of 4.2 at 4.7 eV and 8.7 at 6.6 eV."]}, "run_times": {"this_property": ["HSE06 single point with band energies (40 atoms, 9 k-points, bands at 11 k-points): 2.0 min on 32 vCPUs (AMD EPYC).", "r²SCAN+rVV10 single point with independent-particle optics, 2 runs (40 atoms, 18 k-points): 54 s (1 k-point for the optics, 122 empty bands) and 15 min (230 empty bands) on 16 vCPUs (AMD EPYC).", "Together these used 5.4 vCPU-hours."]}}